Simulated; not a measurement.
{"formula": "BaZnF4", "space_group": "Cmc2_1", "property": "lattice thermal conductivity", "of": {"temperature_K": 600}, "method": {"name": "the phonons' Boltzmann equation with three-phonon, four-phonon and isotope scattering, and wave-like tunnelling between branches, on forces from r²SCAN", "program": "The DFT code, phono3py 4.13 and FourPhonon 1.3, with our own scripts for the force constants", "known_error": "In our tests near 300 K, some in PBEsol, crystals that were too anharmonic for this method or had imaginary modes came out at 0.3 to 4 times the measured value."}, "notes": ["An element's sites are numbered in the order in which the structure lists them.", "Wavevectors q are in the reciprocal axes of the conventional cell.", "The remaining notes are on the crystal's structure and ground state.", "The gap of a halide in r²SCAN is typically 25 to 35% too narrow, by our tests."], "caution": "Some of these results are doubtful; see the notes after them.", "values": {"conductivity_W_per_m_K": null}, "structure": {"cell": {"a": 4.212, "b": 14.497, "c": 5.823}, "sites": [["Ba", "4a", 0, 0.1463, 0], ["Zn", "4a", 0, 0.4122, 0.0375], ["F", "4a", 0, 0.0777, 0.5483], ["F", "4a", 0, 0.3012, 0.2394], ["F", "4a", 0, 0.3312, 0.767], ["F", "4a", 0, 0.4718, 0.3615]], "relaxed_in": "r²SCAN", "starting_structure": "a measured one from the Crystallography Open Database"}, "ground_state": {"method": "r²SCAN", "program": "dft", "energy_above_hull_meV_per_atom": 2, "magnetic_order": "none"}, "notes_on_the_results": {"notes": ["The conductivity isn't settled, since in displacements as large as thermal motion's at 600 K the cubic forces are 33.8% of the harmonic ones, and we trust force constants of the lattice at rest only up to 30%. The fitted force constants give no imaginary phonon.", "Its phonons' widths are on average 24.1% of their frequencies, counting none as over 100%, where we trust this perturbation theory only up to 8%. The solution itself came to 0.89 W/(m K), as a mean over directions. That and the figures below may be far off, and count as no values. In our tests, crystals that were too anharmonic mostly came out at 0.4 to 0.9 times their measured conductivities, but CuI at 4 times. The force constants were fitted to the forces in 118 randomly displaced supercells, with Born charges found by perturbation theory with r²SCAN.", "By direction, the solution came to 0.99 W/(m K) along a, 0.81 along b and 0.87 along c.", "The heat capacity is 2.72 MJ/(m³ K). In displacements as large as classical thermal motion's, the cubic forces are 34% of the harmonic ones. The strongest bonds set that figure, which says little of a loosely held atom. Over all the modes, most of which carry little heat, the phonons' widths are on average 24.1% of their frequencies. Four-phonon collisions make 29% of the scattering of those that carry the heat.", "Half of the heat is carried by phonons below 36 cm⁻¹, and nine tenths below 216, in a spectrum that reaches 498. Half is carried by free paths of over 5.2 nm, in modes that hold 0.33% of the heat capacity. Half is carried by phonons that are faster than 2.3 km/s, and half by those that live longer than 2.2 ps. These medians follow whichever modes still carry the heat, so more scattering can raise them.", "By frequency, in steps of 50 cm⁻¹ from zero, the shares of the heat are 64, 12, 9, 4, 3, 2 and 2%, with 4% above 350. By branch, counted from the lowest at each wavevector, the first 6 carry 8, 50, 10, 2, 2 and 2%, and the other 30 together 26%.", "These are the 8 modes with the largest shares of the heat on this mesh of 702 wavevectors, each with its number of equivalent wavevectors, its frequency, speed and lifetime, and their joint share: branch 2 at q = (1/13, 0, 0), ×2, 18 cm⁻¹, 2.8 km/s, 35 ps, 9.0%; branch 2 at q = (0, 0, 1/9), ×2, 18 cm⁻¹, 2.8 km/s, 29 ps, 8.0%; branch 2 at q = (0, 1/3, 0), ×2, 18 cm⁻¹, 2.4 km/s, 21 ps, 5.2%; branch 2 at q = (0, 1/3, 1/9), ×4, 26 cm⁻¹, 2.5 km/s, 12 ps, 5.0%; branch 2 at q = (1/13, 1/3, 1/9), ×8, 27 cm⁻¹, 2.3 km/s, 4.0 ps, 2.3%; branch 2 at q = (1/13, 1/3, 0), ×4, 24 cm⁻¹, 2.5 km/s, 5.6 ps, 2.3%; branch 3 at q = (0, 0, 1/9), ×2, 26 cm⁻¹, 3.9 km/s, 3.5 ps, 1.8%; branch 3 at q = (0, 1/3, 0), ×2, 29 cm⁻¹, 3.7 km/s, 3.1 ps, 1.8%. The modes nearest Γ also stand for the longer waves that the mesh misses, so their shares, and those of the lowest frequencies, depend on the mesh. The four-phonon rates are sampled at random, so the lifetime and share of a mode that is scattered mostly that way can be far off.", "It would be 24% higher without four-phonon scattering, the same with one isotope of each element, and the same by relaxation times, which treat every collision as resisting the flow. Tunnelling between modes gives 62% of it, or 0.55 W/(m K), which is left out of the shares of the heat above. Our own correction for the longest sound waves, which phono3py's mesh samples poorly, gives 6% of the conductivity. In grains of 100 nm, whose walls scatter every phonon, it is 0.83 W/(m K), or 93% as much. Of the heat in those grains, tunnelling aside, half is carried below 42 cm⁻¹ and nine tenths below 248, and the lowest three branches carry 62%. With the bulk crystal's tunnelling, the conductivity within such a grain is 0.92 W/(m K) along a, 0.77 along b and 0.81 along c. Tunnelling isn't calculated again for the mean values without four-phonon scattering, with one isotope of each element and in grains, but is held at 0.55 W/(m K).", "By the fitted force constants, the lowest optical mode at Γ is 53 cm⁻¹, with 60% of its kinetic energy on Ba and 30% on F (13% on F3); and the lowest mode of the waves that double the cell, at q = (1/2, 1/2, 1/2), is 21 cm⁻¹, with 72% of its kinetic energy on Ba and 25% on F (14% on F1). Under 40 cm⁻¹ the fit can be off by tens of cm⁻¹, and can hide a weak instability.", "At 600 K its phonons are strongly damped. Heat then also shifts their frequencies, which is left out, and can change the value by a third or more.", "A separate calculation of its harmonic spectrum, by frozen waves, found no imaginary mode at its own wavevectors."]}, "run_times": {"this_property": ["Drawing of randomly displaced supercells: 2 s on 4 vCPUs (AMD EPYC).", "r²SCAN single point, 56 runs: from 10 s (48 atoms, 4 k-points) to 21 s (36 atoms, 12 k-points) on 4 vCPUs (AMD EPYC), summing to 14 min.", "r²SCAN single point, 66 runs: from 7 s to 14 s (both of those: 60 atoms, 6 k-points) on 16 vCPUs (AMD EPYC), summing to 11 min.", "r²SCAN DFPT permittivity and Born charges with their ground state (12 atoms, 48 k-points, further k-points of its own for the field's response): 9 s on 16 vCPUs (AMD EPYC).", "phono3py and FourPhonon, phonon Boltzmann transport with three-phonon scattering and randomly sampled four-phonon processes, after a fit of force constants to given forces (12 atoms, 702 three-phonon q-points): 3.6 min on 16 vCPUs (Intel Xeon).", "Together these used 4.8 vCPU-hours."]}}